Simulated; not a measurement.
{"material": "amorphous Al₃₄B₃₃Si₃₃ oxide", "family": "silicate glasses and oxynitrides", "design": {"base": "Si", "second": "Al", "second_percent": 34, "third": "B", "third_percent": 33, "fourth": null, "fourth_percent": 0, "nitrogen": 0}, "nominal_atomic_percent": {"Al": 12.76, "B": 12.38, "O": 62.48, "Si": 12.38}, "method": "One cell of this glass, which learned potentials quenched from the melt and DFT then relaxed. One cell's values scatter about the glass's. Springs kept the hot anions from pairing. So fast a quench leaves more disorder than a real glass has, and the composition may really crystallise or unmix. VASP then calculated the cells in r²SCAN+rVV10 at one k-point, without spin. A cell counts as relaxed if no force is over 0.15 eV/Å. A learned potential proposes how the ions follow a strain or a field, and directions in which it slides are pinned. That can leave one cell's modulus a fifth too high. The moduli are Voigt's averages, an upper bound. Neighbours are counted within 1.32 times the cation's usual distance to its three nearest anions, and their means are over the cations. The mean bond length averages each kind of bond's median. The formation energy is from the elements' crystals and molecules, whose runs had their own cutoff and k-meshes, with no correction. The electrons' responses are plain r²SCAN's. The spectrum is of independent electrons on a finer mesh, with the empty bands raised by HSE06's shift. Tauc's line is fitted where α is 30,000 to 200,000 per cm, and no gap is given where it ends well below the cells' lowest transitions. The index is at 633 nm, from ε∞ in a finite field, with that spectrum's dispersion.", "check_against_measurements": {"summary": "Against measurements on dense films and bulk glasses of oxides and oxynitrides, this method's mean error, and its root-mean-square error in a change, were: density 1% low and 5% (45 cases); Young's modulus 18% low and 21% (29 cases); index 1% high and 3% (34 cases); dielectric constant κ 3% low and 37% (76 cases); Tauc gap 13% low and 23% (31 cases, and 1 with no value). Over amorphous materials of all sorts, they were 1% high and 2% for 50 bond lengths, and 1% high and 13% for 53 coordination numbers. No formation energy or thermal conductivity was compared.", "properties": {"density": {"bar": "met", "least_change_taken_as_resolved": "12%"}, "Young's modulus": {"bar": "missed, with an error in a change of 21% (23% among films), against a bar of 11% and 64% for predicting no change", "least_change_taken_as_resolved": "26%"}, "refractive index": {"bar": "missed, with an error in a change of 4.1% among films, against a bar of 3.5% and 19% for predicting no change", "least_change_taken_as_resolved": "7%"}, "dielectric constant κ": {"bar": "missed, with an error in a change of 37% (45% among films), against a bar of 15% and 90% for predicting no change", "least_change_taken_as_resolved": "57%"}, "Tauc gap": {"bar": "missed, with an error in a change of 23%, against a bar of 9% and 39% for predicting no change", "least_change_taken_as_resolved": "26%"}, "mean bond length": {"bar": "missed, with an error in a change of 2.7% among films, against a bar of 2% and 22% for predicting no change", "least_change_taken_as_resolved": "4%"}, "mean coordination number": {"bar": "missed, with an error in a change of 13% (15% among films), against a bar of 10% and 69% for predicting no change", "least_change_taken_as_resolved": "17%"}}}, "atoms_in_the_cell": {"Al": 14, "B": 12, "O": 65, "Si": 13}, "density_g_per_cm3": 2.416, "youngs_modulus_gpa": 79.801, "mean_coordination": 3.872, "mean_bond_length_angstrom": 1.629, "formation_energy_ev_per_atom": -2.91, "static_dielectric_constant": 4.993, "refractive_index": 1.533, "tauc_gap_ev": 7.115, "bulk_modulus_gpa": 62.12, "shear_modulus_gpa": 31.029, "electronic_dielectric_constant": 2.322, "hse06_gap_between_levels_at_gamma_ev": 6.336, "failures": [], "structure_from_the_learned_potential": {"cubic_cell_side_angstrom": 10.968, "positions_angstrom": {"Al": [[8.073, 10.928, 5.434], [9.55, 4.618, 1.856], [5.528, 1.499, 6.711], [1.912, 3.478, 6.055], [3.634, 8.662, 4.09], [0.968, 1.006, 8.252], [0.295, 5.729, 9.875], [5.249, 7.194, 7.084], [1.999, 3.639, 8.73], [7.761, 5.742, 5.849], [10.442, 7.011, 5.659], [2.823, 10.324, 10.474], [7.219, 9.711, 8.37], [7.788, 3.207, 6.99]], "B": [[10.698, 3.311, 4.4], [3.438, 1.48, 8.629], [5.527, 6.428, 4.242], [9.178, 0.526, 1.284], [4.642, 9.943, 1.612], [10.768, 1.742, 10.798], [0.3, 8.007, 0.722], [0.904, 7.981, 3.262], [6.775, 1.508, 9.207], [6.7, 5.407, 8.603], [5.429, 9.761, 6.247], [1.9, 7.727, 9.644]], "O": [[10.65, 7.493, 3.806], [2.628, 8.803, 9.652], [9.392, 3.142, 7.52], [7.804, 4.075, 5.276], [0.4, 2.502, 0.821], [6.674, 2.191, 7.935], [9.803, 6.611, 9.488], [8.28, 8.613, 2.732], [9.522, 5.7, 6.598], [9.722, 0.895, 0.08], [9.721, 10.672, 4.82], [4.126, 1.084, 7.552], [0.28, 1.904, 9.553], [6.684, 0.18, 9.174], [2.613, 4.683, 7.237], [7.952, 1.751, 5.539], [0.164, 10.93, 7.215], [10.34, 8.482, 6.448], [1.082, 7.293, 10.715], [8.586, 6.95, 4.816], [8.595, 3.692, 0.758], [1.08, 6.414, 6.071], [1.957, 8.192, 4.035], [2.587, 3.23, 4.545], [1.765, 6.746, 8.669], [1.729, 10.706, 0.813], [5.809, 6.402, 8.51], [10.315, 9.228, 8.933], [10.21, 4.029, 3.403], [0.319, 4.602, 8.383], [5.839, 9.501, 2.049], [9.813, 0.856, 2.439], [0.925, 8.149, 1.905], [1.048, 10.774, 3.413], [10.909, 5.069, 0.748], [8.499, 10.19, 7.141], [4.444, 9.467, 5.413], [5.888, 8.884, 7.276], [7.197, 4.897, 7.403], [3.551, 9.923, 2.637], [4.602, 7.256, 3.791], [10.035, 8.414, 0.38], [2.064, 4.016, 2.054], [3.573, 7.139, 6.78], [3.422, 2.688, 9.212], [6.193, 10.909, 6.237], [6.084, 5.432, 3.466], [6.938, 2.971, 3.075], [6.071, 4.28, 0.968], [7.2, 10.647, 3.935], [7.907, 8.537, 9.455], [8.007, 10.795, 1.313], [2.521, 0.471, 9.114], [5.593, 2.652, 5.416], [1.766, 4.482, 10.313], [2.83, 1.499, 2.52], [6.903, 2.271, 10.317], [4.435, 3.514, 2.793], [0.016, 1.994, 4.448], [4.341, 10.32, 0.376], [1.593, 2.403, 7.385], [7.189, 4.843, 9.728], [0.177, 3.945, 5.681], [6.068, 6.516, 5.578], [8.844, 6.131, 2.258]], "Si": [[10.598, 0.539, 3.807], [9.43, 8.146, 9.789], [2.946, 3.033, 3.011], [7.018, 2.776, 4.656], [5.869, 4.111, 2.537], [7.227, 3.759, 10.914], [7.345, 9.93, 2.53], [1.138, 3.94, 0.76], [2.209, 0.028, 2.308], [8.999, 7.31, 3.283], [2.262, 6.32, 7.115], [10.304, 4.369, 7.116], [10.12, 9.715, 7.38]]}}, "structure_relaxed_by_dft": {"cubic_cell_side_angstrom": 10.954, "positions_angstrom": {"Al": [[8.055, 10.915, 5.433], [9.543, 4.614, 1.856], [5.522, 1.5, 6.703], [1.915, 3.477, 6.045], [3.622, 8.659, 4.086], [0.96, 1.017, 8.236], [0.307, 5.727, 9.855], [5.245, 7.187, 7.077], [2.016, 3.643, 8.719], [7.751, 5.729, 5.848], [10.425, 6.998, 5.654], [2.812, 10.314, 10.453], [7.195, 9.691, 8.359], [7.788, 3.194, 6.984]], "B": [[10.678, 3.299, 4.394], [3.436, 1.479, 8.622], [5.519, 6.425, 4.239], [9.157, 0.527, 1.279], [4.627, 9.928, 1.607], [10.747, 1.749, 10.779], [0.302, 7.999, 0.724], [0.904, 7.971, 3.271], [6.762, 1.503, 9.201], [6.699, 5.398, 8.596], [5.416, 9.76, 6.231], [1.91, 7.716, 9.63]], "O": [[10.63, 7.483, 3.81], [2.639, 8.793, 9.632], [9.391, 3.132, 7.522], [7.807, 4.07, 5.265], [0.41, 2.504, 0.817], [6.669, 2.187, 7.925], [9.798, 6.604, 9.469], [8.258, 8.604, 2.743], [9.51, 5.694, 6.598], [9.696, 0.905, 0.074], [9.695, 10.638, 4.815], [4.125, 1.085, 7.544], [0.266, 1.913, 9.529], [6.663, 0.172, 9.161], [2.622, 4.68, 7.226], [7.953, 1.752, 5.543], [0.145, 10.933, 7.199], [10.33, 8.466, 6.447], [1.085, 7.288, 10.701], [8.572, 6.933, 4.815], [8.598, 3.68, 0.756], [1.074, 6.396, 6.059], [1.952, 8.184, 4.049], [2.576, 3.209, 4.536], [1.761, 6.734, 8.652], [1.706, 10.675, 0.804], [5.804, 6.394, 8.5], [10.298, 9.226, 8.925], [10.198, 4.025, 3.398], [0.336, 4.598, 8.372], [5.818, 9.486, 2.061], [9.805, 0.849, 2.431], [0.919, 8.133, 1.912], [1.043, 10.748, 3.415], [10.901, 5.072, 0.751], [8.477, 10.162, 7.131], [4.426, 9.482, 5.397], [5.878, 8.874, 7.26], [7.196, 4.882, 7.396], [3.533, 9.907, 2.632], [4.598, 7.26, 3.787], [10.02, 8.404, 0.381], [2.075, 4.017, 2.052], [3.571, 7.138, 6.763], [3.423, 2.684, 9.215], [6.192, 10.903, 6.227], [6.075, 5.423, 3.467], [6.949, 2.963, 3.062], [6.071, 4.283, 0.966], [7.185, 10.652, 3.929], [7.887, 8.515, 9.435], [7.985, 10.78, 1.311], [2.501, 0.474, 9.099], [5.593, 2.648, 5.402], [1.773, 4.488, 10.298], [2.817, 1.492, 2.498], [6.882, 2.269, 10.311], [4.445, 3.489, 2.793], [10.952, 1.98, 4.447], [4.327, 10.319, 0.374], [1.61, 2.403, 7.375], [7.197, 4.837, 9.718], [0.179, 3.932, 5.68], [6.064, 6.508, 5.578], [8.83, 6.123, 2.254]], "Si": [[10.576, 0.524, 3.805], [9.413, 8.137, 9.776], [2.95, 3.022, 3.003], [7.022, 2.77, 4.646], [5.871, 4.105, 2.533], [7.226, 3.753, 10.901], [7.322, 9.92, 2.528], [1.146, 3.943, 0.759], [2.193, 0.019, 2.299], [8.985, 7.302, 3.282], [2.26, 6.316, 7.1], [10.298, 4.361, 7.113], [10.1, 9.707, 7.367]]}}, "run_times": ["melt and quench on the learned potential PET-MAD-S 1.6 (with VASP's single points, to correct its pressure), 6 runs (96 to 104 atoms): 5,415 to 9,594 s each on 4 vCPUs (AMD EPYC, Intel Xeon).", "r²SCAN+rVV10 relaxation in VASP, 6 runs (96 to 104 atoms): 299 to 789 s each on 16 vCPUs (AMD EPYC, Intel Xeon).", "r²SCAN response to a field in VASP, 4 runs (99 to 104 atoms): 935 to 1,406 s each on 16 vCPUs (AMD EPYC, Intel Xeon).", "r²SCAN response to a field in VASP (again, by damped steps, as the Born charges had missed their sum rule), 4 runs (99 to 104 atoms): 1,460 to 1,967 s each on 16 vCPUs (AMD EPYC, Intel Xeon).", "r²SCAN+rVV10 force constants in VASP, 4 runs (99 to 104 atoms): 338 to 719 s each on 16 vCPUs (AMD EPYC, Intel Xeon).", "r²SCAN+rVV10 elastic constants in VASP, 6 runs (96 to 104 atoms): 774 to 1,507 s each on 16 vCPUs (AMD EPYC, Intel Xeon).", "HSE06 levels in VASP, 4 runs (99 to 104 atoms): 114 to 183 s each on 16 vCPUs (AMD EPYC).", "r²SCAN optical spectrum in VASP, 4 runs (99 to 104 atoms): 418 to 1,124 s each on 16 vCPUs (AMD EPYC)."]}